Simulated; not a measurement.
{"formula": "Pt5Al2Ge", "space_group": "Pbam", "property": "relaxed structure and formation energy", "method": {"name": "r²SCAN", "program": "our DFT code", "known_error": "On alloys and other crystals with few anions or none in our tests, it missed measured formation enthalpies by 0.05 eV per atom and volumes by 1.5% on average. Its competing phases and elements may have used any of our builds. Put on one zero, their energies agreed within 0.13 meV per atom in nine of ten, but about one magnetic run in fifty ended in another state."}, "notes": ["A learned potential took the relaxation's first steps, and DFT finished it. No distortion of lower symmetry was looked for, except any that an order of spins or orbitals brings, so the crystal may be unstable against one.", "The values with spin–orbit coupling rest on a further run, with no atom moved. All the others leave it out. In our tests on six compounds, our DFT code and VASP differed by 0.01 eV per atom on average in the coupling's effect on the formation energy.", "The hull is built from a list of measured and predicted phases of these elements, in the same method. Most of those were relaxed by a learned potential and then loosely by DFT, which in a few left the potential's cell as it was.", "In our tests the cohesive energies of 22 transition metals missed by 0.4 eV per atom on average, and a compound carries its elements' errors in proportion.", "The states at the Fermi level are averaged over about 0.1 eV.", "A label such as Pt1 counts that element's sites, in the structure's order.", "The formation energy is relative to fcc Pt, fcc Al and diamond Ge.", "Our list of phases has no other structure of this formula, so none was compared."], "values": {"formation_energy_eV_per_atom": -0.702, "energy_above_hull_meV_per_atom": 95, "cohesive_energy_eV_per_atom": 5.63, "band_gap_eV": 0.0, "states_at_fermi_level_per_eV_per_atom": 0.4, "unenhanced_sommerfeld_coefficient_mJ_per_K2_per_mol_of_atoms": 0.94, "density_g_per_cm3": 15.4, "volume_Å3_per_atom": 14.85, "magnetic_order": "none", "formation_energy_with_spin_orbit_eV_per_atom": -0.662, "band_gap_with_spin_orbit_eV": 0.0, "states_at_fermi_level_with_spin_orbit_per_eV_per_atom": 0.42, "dimensions_of_bonding": 3, "is_polar": false, "nearest_neighbours_Å": {"Pt–Ge": 2.49, "Pt–Al": 2.56}, "neighbours": {"Pt1": "4 Al at 2.69 Å, 6 Pt (4 at 2.78 and 2 at 2.96 Å) and 2 Ge at 2.79 Å [cuboctahedron]", "Pt2": "1 Ge at 2.49 Å, 4 Al (2 at 2.62 and 2 at 2.72 Å) and 7 Pt at 2.83 to 2.96 Å [cuboctahedron]", "Pt3": "2 Ge at 2.55 Å, 4 Al at 2.56 to 3.11 Å and 6 Pt (2 at 2.78, 2 at 2.86 and 2 at 2.95 Å)", "Al": "10 Pt at 2.56 to 3.11 Å", "Ge": "8 Pt (2 at 2.49, 4 at 2.55 and 2 at 2.79 Å)"}, "shortest_distances_of_other_pairs_Å": {"Al–Ge": 3.16, "Al–Al": 3.56, "Ge–Ge": 3.95}, "lowest_mixture_of_other_formulas": [{"formula": "Pt2Al", "space_group": "Pmma", "share_of_atoms": 0.75, "formation_energy_eV_per_atom": -0.906, "structure_is_from": "the Materials Project"}, {"formula": "PtGe", "space_group": "Pnma", "share_of_atoms": 0.25, "formation_energy_eV_per_atom": -0.471, "structure_is_from": "the Materials Project"}], "energy_above_that_mixture_meV_per_atom": 95}, "structure": {"cell": {"a": 5.587, "b": 10.779, "c": 3.945}, "sites": [["Pt", "2a", 0, 0, 0], ["Pt", "4g", 0.0715, 0.2723, 0], ["Pt", "4h", 0.2099, 0.6032, 0.5], ["Al", "4h", 0.1608, 0.8524, 0.5], ["Ge", "2c", 0, 0.5, 0]], "relaxed_in": "r²SCAN", "before_relaxation": {"source": "a calculated one from the Alexandria database", "space_group": "Pbam", "cell": {"a": 5.574, "b": 10.963, "c": 3.984}, "sites": [["Pt", "2a", 0, 0, 0], ["Pt", "4g", 0.0765, 0.2731, 0], ["Pt", "4h", 0.2087, 0.6048, 0.5], ["Al", "4h", 0.1611, 0.8524, 0.5], ["Ge", "2c", 0, 0.5, 0]]}}, "notes_on_the_results": {"notes": ["No lower state came from starting with parallel spins."]}, "run_times": {"relaxation_and_ground_state": ["The learned potential PET-MAD, first guess at the structure, which DFT may not use (16 atoms): 8 s on 4 vCPUs (AMD EPYC).", "Our DFT code, r²SCAN single point, 2 runs (16 atoms): 17 s (140 k-points, light settings) and 29 s (40 k-points, spin-polarised) on 4 vCPUs (Intel Xeon).", "Our DFT code, r²SCAN single point, 3 runs (16 atoms): from 11 s (140 k-points, spin-polarised, light settings) to 23 s (378 k-points) on 16 vCPUs (Intel Xeon), summing to 46 s.", "Our DFT code, r²SCAN relaxation (16 atoms, 180 k-points, 6 steps): 20 s on 16 vCPUs (Intel Xeon).", "Our DFT code, r²SCAN single point with band energies (16 atoms, 192 k-points, bands at 183 k-points): 16 s on 16 vCPUs (Intel Xeon).", "Our DFT code, r²SCAN single point with density of states (16 atoms, 108 k-points, 864-point k-mesh for the density of states): 23 s on 16 vCPUs (Intel Xeon).", "Our DFT code, r²SCAN+SOC single point with density of states (16 atoms, 108 k-points, 864-point k-mesh for the density of states): 51 s on 16 vCPUs (Intel Xeon).", "Together these used 45 vCPU-minutes."]}}